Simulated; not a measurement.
{"conductor": "Ru (hcp)", "boundary": "Σ7 (21-30)[0001] symmetric tilt boundary", "disorientation_deg": 21.8, "guest": "Sc", "series": ["The resistance that guests add to the Σ7 (21-30)[0001] symmetric tilt boundary of Ru (hcp)", "The resistance that Sc adds to conductors' grain boundaries"], "method": "Landauer transmission at zero bias between two semi-infinite perfect crystals, from plane-wave PAW DFT in our DFT code, in r²SCAN, PBEsol and LAK (the meta-GGA of Lebeda, Aschebrock and Kümmel), all on one structure. The junction's potential comes from a slab of 109 atoms, with about 15 Å or more of each crystal, k-points that span 38 Å or more, a Gaussian smearing of 0.1 eV and no search for lower electronic states. Each crystal's potential comes from a bulk run of its own. The plane waves fade out smoothly around 450 eV in r²SCAN, 360 eV in PBEsol and 570 eV in LAK. The conductance per area, G, is averaged over the electrons' energies at 300 K, with the atoms at rest, and is summed over 822 inequivalent k-points in r²SCAN, which the program refined. With G₁ and G₂ the perfect crystals' ballistic conductances, the specific resistance is 1/G − (1/G₁ + 1/G₂)/2, a formula that takes the arriving electrons' directions to be randomised. 1 fΩ m² is 10⁻¹⁵ Ω m². Those sizes and methods are of the cell with 3.28 guests per nm². The clean boundary has the same cutoffs, in its own repeat.", "structure_found_by": "The clean boundary is flat, ordered and at 0 K. 1,330 trials on interatomic potentials, ranked by the learned potential PET-MAD, proposed its forms. r²SCAN relaxed the best in a periodic bicrystal, whose boundaries are about 12 Å apart, and this is the lowest that ended soundly, or the simplest that ties with it. It was then set between two perfect crystals at r²SCAN's lattice, which were held at the offset of that bicrystal's grains, and r²SCAN relaxed the 18 Å between them again, in a slab with about 7 Å or more of each. At 1.64 guests per nm², a learned potential proposed the guest's sites, r²SCAN relaxed 7 of them, and the lowest sound one was taken. Each denser cell starts from that site in a smaller repeat, with no new search, so it needn't be the lowest form at its coverage, and whether it would form wasn't calculated. Every cell was relaxed as a bicrystal with guests at one of its two boundaries, whose grains could part and slide, and then between perfect crystals as the clean one was. The guests are an ordered array, and not a random one. The dilute guest had no moment over 0.1 μB, so no cell has spin.", "tests": "On 15 ordered grain boundaries in 11 conductors, 25 Å of each crystal in the slab changed the resistance by at most 0.5%. Relaxing a region about 10 Å thicker around each of those boundaries changed its resistance by at most 2%. As a second code, SIESTA with TBtrans repeated 200 of our smaller ordered boundaries in PBEsol, on the same structures and by the same formula. Of those, 95 had a guest, and 183 were drawn at random. It gave no result on 2 more. Our DFT code's whole resistance differed from SIESTA's by a median 1.3%, and by at most 20%. In seven null tests, in which the guest was the host's own atom in a shaken supercell, the resistance came within 1.5% of the clean boundary's, and our margin for a real change is twice that. Without the refined run, what the guests add in the main method moved by a median 0.2% of the clean boundary's resistance, and by at most 3%, in 51 cells of 19 cases. A null test at copper's coherent twin was then 3.6% off, so without that run the margin is 7% at a boundary that reflects under a tenth.", "lab_check": "We found no usable measurement of what a known amount of an impurity adds to a boundary's resistance. On elemental metals' clean boundaries this method missed its lab check, as in earlier studies, since real polycrystals resisted up to several times as much.", "the_dilute_site": {"about": "In r²SCAN, PBEsol and RPBE, on r²SCAN's structures, scaled to each method's lattice, at a fixed length and at 0 K. A negative energy favours the boundary over the guest's lowest site in the bulk. In 20 tests, twice the area moved such an energy by about 0.04 eV on average (3 to 6% of the mean size), and by 0.2 eV at most. The lab check above isn't of these energies.", "sort": "in place of Ru", "distance_from_the_boundary's_plane_A": 0.66, "segregation_energy_eV": {"r²SCAN": -2.06, "PBEsol": -2.11, "RPBE": -1.97}}, "by_coverage": [{"guests_per_nm2": 1.64, "guests'_spacing_along_their_rows_and_between_those_A": [8.3, 7.3], "doubts": ["Some of these results are doubtful; see the notes after them."], "results": {"r²SCAN": {"specific_resistance_fOhm_m2": 0.719, "conductance_per_fOhm_m2": 0.714, "perfect_crystal's_ballistic_conductance_per_fOhm_m2": 1.47, "percent_of_channels_reflected": 51.3, "program's_estimate_of_the_k_sum's_error_in_the_conductance_percent": 0.7}, "PBEsol": {"specific_resistance_fOhm_m2": 0.718, "conductance_per_fOhm_m2": 0.7128, "perfect_crystal's_ballistic_conductance_per_fOhm_m2": 1.46, "percent_of_channels_reflected": 51.2, "program's_estimate_of_the_k_sum's_error_in_the_conductance_percent": 0.7}, "LAK": {"specific_resistance_fOhm_m2": 0.731, "conductance_per_fOhm_m2": 0.7086, "perfect_crystal's_ballistic_conductance_per_fOhm_m2": 1.47, "percent_of_channels_reflected": 51.8, "program's_estimate_of_the_k_sum's_error_in_the_conductance_percent": 0.7}}, "clean_boundary's_specific_resistance_fOhm_m2": {"r²SCAN": 0.576, "PBEsol": 0.579, "LAK": 0.579}, "added_resistance_fOhm_m2": {"r²SCAN": 0.143, "PBEsol": 0.138, "LAK": 0.152}, "added_as_percent_of_the_clean": {"r²SCAN": 25, "PBEsol": 24, "LAK": 26}, "agreement": "All 3 methods with a value have it raise the resistance, by 24% to 26%.", "in_r²SCAN": {"guest's_neighbours_within_1.25_times_its_shortest_bonds_A": {"Ru": [2.74, 2.76, 2.78, 2.9, 2.9, 2.94, 2.94, 2.98, 2.98, 3.02, 3.02, 3.29, 3.34, 3.43]}, "widening_over_the_clean_boundary_A": 0.08, "grains'_slide_from_the_start_A": 0.03, "largest_change_in_a_distance_under_3.5_A_from_the_start_A": 0.03, "guest's_Bader_charge_e": 1.6}, "notes_on_the_results": {"doubts": ["In r²SCAN and PBEsol and LAK this cell or the clean one lacks the second, refined self-consistent run, so their difference is less sure."]}}, {"guests_per_nm2": 3.28, "guests'_spacing_along_their_rows_and_between_those_A": [4.3, 7.2], "doubts": ["Some of these results are doubtful; see the notes after them."], "results": {"r²SCAN": {"specific_resistance_fOhm_m2": 0.821, "conductance_per_fOhm_m2": 0.6651, "perfect_crystal's_ballistic_conductance_per_fOhm_m2": 1.46, "percent_of_channels_reflected": 54.6, "program's_estimate_of_the_k_sum's_error_in_the_conductance_percent": 0.9}, "PBEsol": {"specific_resistance_fOhm_m2": 0.812, "conductance_per_fOhm_m2": 0.6673, "perfect_crystal's_ballistic_conductance_per_fOhm_m2": 1.46, "percent_of_channels_reflected": 54.2, "program's_estimate_of_the_k_sum's_error_in_the_conductance_percent": 0.8}, "LAK": {"specific_resistance_fOhm_m2": 0.844, "conductance_per_fOhm_m2": 0.6549, "perfect_crystal's_ballistic_conductance_per_fOhm_m2": 1.46, "percent_of_channels_reflected": 55.3, "program's_estimate_of_the_k_sum's_error_in_the_conductance_percent": 0.8}}, "clean_boundary's_specific_resistance_fOhm_m2": {"r²SCAN": 0.576, "PBEsol": 0.579, "LAK": 0.579}, "added_resistance_fOhm_m2": {"r²SCAN": 0.245, "PBEsol": 0.233, "LAK": 0.266}, "added_as_percent_of_the_clean": {"r²SCAN": 43, "PBEsol": 40, "LAK": 46}, "agreement": "All 3 methods with a value have it raise the resistance, by 40% to 46%.", "in_r²SCAN": {"guest's_neighbours_within_1.25_times_its_shortest_bonds_A": {"Ru": [2.76, 2.77, 2.77, 2.93, 2.93, 2.93, 2.93, 2.99, 2.99, 2.99, 2.99, 3.41, 3.41, 3.42, 3.42]}, "widening_over_the_clean_boundary_A": 0.16, "grains'_slide_from_the_start_A": 0.11, "largest_change_in_a_distance_under_3.5_A_from_the_start_A": 0.15, "guest's_Bader_charge_e": 1.61}, "notes_on_the_results": {"doubts": ["In r²SCAN and PBEsol and LAK this cell or the clean one lacks the second, refined self-consistent run, so their difference is less sure."]}}], "the_boundary": {"about": "In r²SCAN, for the clean boundary in the periodic bicrystal. A bond joins atoms within 3.24 Å. An atom is disturbed if its neighbours lie, as a root mean square, over a tenth of the shortest bond from their places in either grain.", "lattice_constants_A": [2.704, 2.704, 4.262], "energy_J_m2": 1.841, "excess_volume_A3_per_A2": 0.29, "repeat's_area_A2": 30.5, "the_boundary's_plane_is": "no mirror or glide plane", "disturbed_atoms_per_nm2": 32.8, "net_bonds_missing_per_nm2": 9.8, "shortest_distances_A": {"bicrystal": {"Ru–Ru": 2.38}, "bulk": {"Ru–Ru": 2.64}}}, "structure_at_3.28_guests_per_nm2": {"guest's_place_among_the_atoms_between_counted_from_0": 20, "repeat_in_the_plane_A": [[4.2623, 0.0, 0.0], [0.0, 7.1544, 0.0]], "lower_crystal": {"fills_the_heights_below_A": 3.18, "vectors_A": [[4.2623, 0.0, 0.0], [0.0, 7.1544, 0.0], [0.0, -2.5551, 0.8851]], "atoms_A": [["Ru", 1.066, 1.729, 5.687], ["Ru", 3.197, 3.262, 5.983]]}, "atoms_between_A": [["Ru", 3.197, 3.77, 3.33], ["Ru", 1.066, 6.834, 3.913], ["Ru", 3.197, 1.213, 4.209], ["Ru", 1.066, 4.279, 4.806], ["Ru", 3.197, 5.82, 5.09], ["Ru", 1.066, 1.722, 5.691], ["Ru", 3.197, 3.252, 5.98], ["Ru", 1.066, 6.336, 6.555], ["Ru", 3.197, 0.712, 6.894], ["Ru", 1.066, 3.762, 7.455], ["Ru", 3.197, 5.305, 7.712], ["Ru", 1.066, 1.225, 8.374], ["Ru", 3.197, 2.757, 8.69], ["Ru", 1.066, 5.818, 9.149], ["Ru", 3.197, 0.177, 9.515], ["Ru", 1.066, 3.264, 10.159], ["Ru", 3.197, 4.81, 10.339], ["Ru", 1.066, 0.657, 11.031], ["Ru", 3.197, 2.251, 11.341], ["Ru", 1.066, 5.425, 11.705], ["Sc", 3.197, 7.134, 12.92], ["Ru", 1.066, 2.655, 12.918], ["Ru", 3.197, 4.365, 12.92], ["Ru", 1.066, 5.426, 14.133], ["Ru", 3.197, 2.25, 14.494], ["Ru", 1.066, 0.657, 14.806], ["Ru", 3.197, 4.809, 15.497], ["Ru", 1.066, 3.263, 15.684], ["Ru", 3.197, 0.176, 16.323], ["Ru", 1.066, 5.818, 16.689], ["Ru", 3.197, 2.756, 17.151], ["Ru", 1.066, 1.226, 17.465], ["Ru", 3.197, 5.306, 18.125], ["Ru", 1.066, 3.764, 18.379], ["Ru", 3.197, 0.709, 18.944], ["Ru", 1.066, 6.333, 19.283], ["Ru", 3.197, 3.251, 19.854], ["Ru", 1.066, 1.719, 20.145], ["Ru", 3.197, 5.818, 20.752], ["Ru", 1.066, 4.277, 21.03], ["Ru", 3.197, 1.214, 21.631]], "upper_crystal": {"fills_the_heights_above_A": 21.773, "vectors_A": [[-4.2623, 0.0, 0.0], [0.0, -7.1544, 0.0], [0.0, 2.5551, 0.8851]], "atoms_A": [["Ru", 3.197, 5.306, 18.084], ["Ru", 1.066, 3.773, 18.38]]}}, "run_times": ["r²SCAN relaxation between two leads, in our DFT code (73 atoms): 12 s on one H200.", "r²SCAN relaxation of a bicrystal and its third vector, in our DFT code (108 atoms): 493 s on 32 vCPUs (Intel Xeon).", "r²SCAN relaxation of a bicrystal and its third vector, in our DFT code (108 atoms): 14 s on one H200.", "r²SCAN relaxation between two leads, in our DFT code, 2 runs (73 to 146 atoms): 305 to 568 s each on 32 vCPUs (Intel Xeon).", "r²SCAN transmission in our DFT code, 2 runs (109 to 218 atoms): 131 to 176 s each on one H100.", "PBEsol transmission in our DFT code, 2 runs (109 to 218 atoms): 128 to 156 s each on one H100.", "LAK transmission in our DFT code, 2 runs (109 to 218 atoms): 150 to 181 s each on one H100.", "r²SCAN transmission in our DFT code (109 atoms): 1,164 s on 32 vCPUs (Intel Xeon).", "PBEsol transmission in our DFT code (109 atoms): 3,491 s on 32 vCPUs (Intel Xeon).", "LAK transmission in our DFT code (109 atoms): 3,828 s on 32 vCPUs (Intel Xeon).", "r²SCAN relaxation of a bicrystal and its third vector, in our DFT code, 2 runs (54 atoms): 72 to 125 s each on 16 vCPUs (AMD EPYC)."]}